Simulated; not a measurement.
{"formula": "K4LaAc3Te8", "space_group": "R-3m", "property": "electric field gradients and quadrupole couplings", "method": {"name": "r²SCAN+rVV10", "program": "dft", "known_error": "In our tests on 74 crystals, 83 quadrupole couplings of various elements lay typically 10% from the measured ones, and within 25% four times in five, though small ones can be far off."}, "notes": ["The gradients are for atoms at rest. Vzz is the tensor's principal value of largest size. A coupling is the size of eQVzz/h, for the isotope's tabulated quadrupole moment Q (Stone, IAEA, INDC(NDS)-0833, 2021). A site's number counts its element's sites in the structure's order.", "Spin–orbit coupling is left out, which can move the gradients at and beside Te. In our tests it moved some heavy elements' by next to nothing, and Bi's in Bi₂Se₃ by over half.", "We haven't compared a gradient at Ac with measurement, so the known error doesn't cover it.", "The remaining notes are on the crystal's structure and ground state.", "The gap in r²SCAN+rVV10 is typically 20 to 30% too narrow, by our tests.", "With spin–orbit coupling a gap in r²SCAN+rVV10 is usually too narrow, so it needn't be nearer the real one than the gap without."], "structure": {"cell": {"a": 9.574, "c": 24.285}, "sites": [["K", "3a", 0, 0, 0], ["K", "9e", 0.5, 0, 0], ["La", "3b", 0, 0, 0.5], ["Ac", "9d", 0.5, 0, 0.5], ["Te", "6c", 0, 0, 0.2431], ["Te", "18h", 0.1634, 0.8366, 0.575]], "relaxed_in": "r²SCAN+rVV10", "starting_structure": "a calculated one from the Alexandria database"}, "values": {"sites": {"K1": {"Vzz_1e21_V_per_m2": -0.37, "asymmetry": 0.0, "isotope": "39K", "quadrupole_coupling_size_MHz": 0.534, "highest_NQR_line_MHz": 0.267}, "K2": {"Vzz_1e21_V_per_m2": -0.45, "asymmetry": 0.26, "isotope": "39K", "quadrupole_coupling_size_MHz": 0.662, "highest_NQR_line_MHz": 0.335}, "La": {"Vzz_1e21_V_per_m2": 1.46, "asymmetry": 0.0, "Vzz_axis": "along c", "isotope": "139La", "quadrupole_coupling_size_MHz": 7.29, "highest_NQR_line_MHz": 1.56}, "Ac": {"Vzz_1e21_V_per_m2": 4.66, "asymmetry": 0.26}, "Te1": {"Vzz_1e21_V_per_m2": 0.76, "asymmetry": 0.0}, "Te2": {"Vzz_1e21_V_per_m2": 1.87, "asymmetry": 0.26}}}, "ground_state": {"method": "r²SCAN+rVV10", "program": "dft", "energy_above_hull_meV_per_atom": 2, "magnetic_order": "none"}, "run_times": {"this_property": ["r²SCAN+rVV10 single point with electric field gradients (16 atoms, 4×4×4 k-mesh): 73 s on 4 vCPUs (Intel Xeon)."]}}